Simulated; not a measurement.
{"formula": "RbLi6IrO6", "space_group": "R-3m", "property": "magnetic ground state among collinear orders", "method": {"name": "r²SCAN", "program": "dft", "known_error": "On insulators without a U in our tests, it told rightly whether a magnet has a net moment or is an antiferromagnet in 124 of 135, missed measured ordered moments by 0.4 μB on average, and gave an order to 9 of 22 that really have none. Its competing phases and elements may have used any of our builds. Put on one zero, their energies agreed within 0.13 meV per atom in nine of ten, but about one magnetic run in fifty ended in another state."}, "notes": ["The moments are spins alone, and a site's is that within a sphere whose radius is about 0.4 of its atom's shortest bond. That holds only a third to three quarters of a 4d or 5d ion's spin.", "The values with spin–orbit coupling rest on a further run, with no atom moved and the spins started along c. All the others leave it out.", "The magnetic orders were compared without spin–orbit coupling, which is strong on Ir, and can change which is lowest."], "caution": "Some of these results are doubtful; see the notes after them.", "structure": {"cell": {"a": 8.209, "c": 7.169}, "sites": [["Rb", "3a", 0, 0, 0], ["Li", "18g", 0.3388, 0, 0.5], ["Ir", "3b", 0, 0, 0.5], ["O", "18h", 0.1176, 0.8824, 0.6545]], "relaxed_in": "r²SCAN", "starting_structure": "a calculated one, made by putting other elements into a structure from the Materials Project or the Crystallography Open Database and relaxing it with the learned potential PET-OMat"}, "values": {"magnetic_order": "antiferromagnetic", "kind_of_order_is_decided_in_this_method": true, "net_moment_μB_per_formula_unit": 0.0, "site_moments_μB": {"Ir": [0.89, -0.89], "O": [0.17, -0.17, 0.05, -0.05]}, "with_spin_orbit": {"sizes_of_spin_moments_μB": {"Ir": 0.78, "O": 0.08}}, "without_it_on_the_same_k_points": {"sizes_of_spin_moments_μB": {"Ir": 0.89, "O": {"from": 0.05, "to": 0.17}}}, "list_of_orders_from_another_structure_or_filling": [{"order": "spins opposed in half of the Ir–Ir pairs at 5.30 Å and none at 5.32 Å", "energy_meV_per_magnetic_atom": -1.1}, {"order": "the ground state's order (spins opposed in all of the Ir–Ir pairs at 5.30 Å and none at 5.32 Å)", "energy_meV_per_magnetic_atom": -1.1}, {"order": "parallel spins", "energy_meV_per_magnetic_atom": 0}, {"order": "spins opposed in all of the Ir–Ir pairs at 5.30 Å and all at 5.32 Å", "energy_meV_per_magnetic_atom": 1.0}]}, "ground_state": {"method": "r²SCAN", "program": "dft", "energy_above_hull_meV_per_atom": 4}, "notes_on_the_results": {"notes": ["By their coarse meshes of k-points, the list's energies can be several meV off.", "The runs in the list of orders had another structure, spin state or filling of the orbitals than the ground state, so their energies don't measure the coupling of its spins.", "Spins are opposed in 2/3 of the Ir–Ir pairs at 5.31 Å and in 2/3 at 6.73 Å. The spins form alternating (110) layers, 4.1 Å apart.", "This is the lowest state found from 14 collinear starts. The list's distances and energies, per Ir, are from rougher runs with fewer k-points, on one structure close to the final one. With the two compared states relaxed and with the full k-points, this state lies 1.1 meV per Ir below parallel spins. The order that is lowest in the list ends 28 meV per Ir above this one. It seems to lack the change of structure that this one has. So that difference may be no coupling of the spins, and the pattern of the opposed spins is in doubt. The list leaves out further states, from +1.8 up.", "Parallel spins gain 34 meV per Ir on leaving the crystal's symmetry, under which the electrons share a degenerate level's orbitals equally. That comes from filling some of those orbitals rather than others, together with the distortion, and mostly from the filling if the atoms hardly move. The comparison of the orders allows for it.", "A distortion to a lower symmetry strains the crystal by up to 1.2% and shifts atoms by up to 0.03 Å, which is averaged out in the structure that is given. Before that averaging, Ir has 6 O (2 at 1.95 and 4 at 2.03 Å).", "Without a U, the gap in r²SCAN of a compound with moments on an open d shell can be several times too narrow.", "By the formula's charges, its Ir has four 5d electrons, and in an octahedron spin–orbit coupling usually leaves such an ion with no moment (J = 0). So the real crystal may well have no moments on Ir, and no order of them. In our tests K₂OsBr₆ and Ba₂YIrO₆ kept their moments even with the coupling, though both are really non-magnetic (Warzanowski et al., doi:10.1103/PhysRevB.108.125120, 2023; and Hammerath et al., arXiv:1707.06027, 2017)."]}}